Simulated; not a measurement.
{"formula": "K2BeGeSe4", "space_group": "I-4", "property": "relaxed structure and formation energy", "method": {"name": "r²SCAN+rVV10", "program": "dft"}, "notes": ["A learned potential took the relaxation's first steps, and DFT finished it. No distortion of lower symmetry was looked for, except any that an order of spins or orbitals brings, so the crystal may be unstable against one.", "The hull is built from a list of measured and predicted phases of these elements, in the same method. Most of those were relaxed by a learned potential and then loosely by DFT, which in a few left the potential's cell as it was.", "A label such as K1 counts that element's sites, in the structure's order.", "The formation energy is relative to bcc K, hcp Be, diamond Ge and trigonal Se.", "Our list of phases has no other structure of this formula, so none was compared.", "The gap in r²SCAN+rVV10 is typically 20 to 30% too narrow, by our tests."], "values": {"formation_energy_eV_per_atom": -0.967, "energy_above_hull_meV_per_atom": 26, "cohesive_energy_eV_per_atom": 3.54, "band_gap_eV": 2.31, "gap_is_direct": false, "least_direct_gap_eV": 2.57, "density_g_per_cm3": 3.79, "volume_Å3_per_atom": 26.04, "magnetic_order": "none", "dimensions_of_bonding": 3, "is_polar": false, "nearest_neighbours_Å": {"Be–Se": 2.25, "Ge–Se": 2.38, "K–Se": 3.2}, "neighbours": {"K1": "8 Se (4 at 3.20 and 4 at 3.83 Å)", "K2": "8 Se (4 at 3.28 and 4 at 3.61 Å)", "Be": "4 Se at 2.25 Å [BeSe₄, with angles of 99 and 133°]", "Ge": "4 Se at 2.38 Å [GeSe₄ tetrahedron, angles 104 to 121°]", "Se": "1 Be at 2.25 Å, 1 Ge at 2.38 Å and 4 K at 3.20 to 3.83 Å"}, "lowest_mixture_of_other_formulas": [{"formula": "K2GeSe3", "space_group": "P-1", "share_of_atoms": 0.75, "formation_energy_eV_per_atom": -1.009, "structure_is_from": "the Materials Project"}, {"formula": "BeSe", "space_group": "F-43m", "share_of_atoms": 0.25, "formation_energy_eV_per_atom": -0.943, "structure_is_from": "the Materials Project"}], "energy_above_that_mixture_meV_per_atom": 26}, "structure": {"cell": {"a": 7.108, "c": 8.248}, "sites": [["K", "2a", 0, 0, 0], ["K", "2c", 0, 0.5, 0.25], ["Be", "2b", 0, 0, 0.5], ["Ge", "2d", 0, 0.5, 0.75], ["Se", "8g", 0.1482, 0.2488, 0.6087]], "relaxed_in": "r²SCAN+rVV10", "before_relaxation": {"source": "a calculated one from the Alexandria database", "space_group": "I-4", "cell": {"a": 7.178, "c": 8.572}, "sites": [["K", "2a", 0, 0, 0], ["K", "2c", 0, 0.5, 0.25], ["Be", "2b", 0, 0, 0.5], ["Ge", "2d", 0, 0.5, 0.75], ["Se", "8g", 0.1452, 0.2474, 0.608]]}}, "notes_on_the_results": {"notes": ["Through its 4 Se, Be shares corners with 4 Ge. Through its 4 Se, Ge shares corners with 4 Be. That count leaves out K.", "No moments survive from a start with parallel spins.", "The band gap is indirect, from Γ to a point near k = (0.83, 0, 0). The least direct gap lies at Γ. Here k is in the reciprocal axes of the conventional cell."], "on_the_method": {"known_error": "On compounds with a large volume per atom in our tests, it missed measured formation enthalpies by 0.06 eV per atom and volumes by 1.7% on average. Its competing phases and elements may have used any of our builds. Put on one zero, their energies agreed within 0.13 meV per atom in nine of ten, but about one magnetic run in fifty ended in another state."}}, "run_times": {"relaxation_and_ground_state": ["The learned potential PET-MAD, first guess at the structure, which DFT may not use (8 atoms): 13 s on 4 vCPUs (Intel Xeon).", "r²SCAN+rVV10 single point, 2 runs (8 atoms): 14 s (192 k-points) and 18 s (4×4×4 k-mesh, spin-polarised) on 4 vCPUs (Intel Xeon).", "r²SCAN+rVV10 relaxation (8 atoms, 4×4×4 k-mesh, 5 steps): 12 s on 4 vCPUs (Intel Xeon).", "r²SCAN+rVV10 single point with band energies, 2 runs (8 atoms, 4×4×4 k-mesh): 9 s (bands at 13 k-points) and 13 s (bands at 42 k-points) on 4 vCPUs (Intel Xeon).", "Together these used 5.3 vCPU-minutes."]}}